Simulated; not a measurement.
{"formula": "AgTeSeO6", "space_group": "C2/c", "property": "electric field gradients and quadrupole couplings", "method": {"name": "r²SCAN", "program": "dft", "known_error": "In our tests on 74 crystals, none a known magnet or with a U, 83 quadrupole couplings lay typically 10% from the measured ones, but small ones can be far off, and in four salts with nearly degenerate d orbitals Fe's Mössbauer splittings were mostly 1.6 to 3 times too large."}, "notes": ["The gradients are for atoms at rest. Vzz is the tensor's principal value of largest size. A coupling is the size of eQVzz/h, for the isotope's tabulated quadrupole moment Q (Stone, IAEA, INDC(NDS)-0833, 2021). A site's number counts its element's sites in the structure's order.", "Spin–orbit coupling is left out, which can move the gradients at and beside Te. In our tests it moved some heavy elements' by next to nothing, and Bi's in Bi₂Se₃ by over half.", "The gradients are those of the magnetic state, whose order, uneven filling of the orbitals or slight distortion can give a site a gradient or an asymmetry that the structure's symmetry forbids. Where it makes a site's atoms differ, the largest is given. An NQR line leaves out the hyperfine field of that order, which would split it.", "The remaining notes are on the crystal's structure and ground state.", "Without a U, r²SCAN can turn an insulating oxide or halide with moments into a metal.", "r²SCAN can give a metal moments that are too large, or that the real one lacks, and can choose the wrong order."], "caution": "Some of these results are doubtful; see the notes after them.", "structure": {"cell": {"a": 5.296, "b": 8.846, "c": 10.31, "beta": 95.97}, "sites": [["Ag", "4a", 0, 0, 0], ["Te", "4e", 0, 0.334, 0.25], ["Se", "4e", 0, 0.6648, 0.25], ["O", "8f", 0.1025, 0.4898, 0.6483], ["O", "8f", 0.1677, 0.1894, 0.1446], ["O", "8f", 0.1846, 0.1773, 0.64]], "relaxed_in": "r²SCAN", "starting_structure": "a calculated one from the Alexandria database"}, "values": {"sites": {"Ag": {"Vzz_1e21_V_per_m2": 5.43, "asymmetry": 0.51}, "Te": {"Vzz_1e21_V_per_m2": -9.6, "asymmetry": 0.42}, "Se": {"Vzz_1e21_V_per_m2": -7.74, "asymmetry": 0.16}, "O1": {"Vzz_1e21_V_per_m2": 13.3, "asymmetry": 0.89, "Vzz_axis": "at 29° to its shortest bond (to Se)", "isotope": "17O", "quadrupole_coupling_size_MHz": 8.26, "highest_NQR_line_MHz": 2.22}, "O2": {"Vzz_1e21_V_per_m2": -12.7, "asymmetry": 0.75, "Vzz_axis": "at 86° to its shortest bond (to Te)", "isotope": "17O", "quadrupole_coupling_size_MHz": 7.86, "highest_NQR_line_MHz": 2.17}, "O3": {"Vzz_1e21_V_per_m2": -12.7, "asymmetry": 0.67, "Vzz_axis": "at 86° to its shortest bond (to Te)", "isotope": "17O", "quadrupole_coupling_size_MHz": 7.87, "highest_NQR_line_MHz": 2.2}}}, "ground_state": {"method": "r²SCAN", "program": "dft", "energy_above_hull_meV_per_atom": 164, "magnetic_order": "antiferromagnetic"}, "notes_on_the_results": {"notes": ["By Löwdin's projections, O1's p orbital along the axis of Vzz holds 1.40 electrons, and the two across it 1.76 each on average; O2's p orbital along the axis of Vzz holds 1.87 electrons, and the two across it 1.54 each on average; O3's p orbital along the axis of Vzz holds 1.88 electrons, and the two across it 1.54 each on average. These counts move charge from anions to cations, so they compare only between sites with like neighbours, and to about 0.03 electron. In our tests such counts followed large changes of a gradient, but not always those of about 10%.", "At Ag, Te and Se, a coarser mesh of k-points may change the gradient by up to a quarter, or by 0.04 × 10²¹ V/m² where it is small.", "Where the asymmetry is near 1, Vzz's sign and axis say little.", "The remaining notes are on the crystal's structure and ground state.", "The crystal's relaxation began in space group P-31c with 18 atoms in the primitive cell, and didn't keep that symmetry.", "Each spin is spread over several atoms or lies between them. The spin density's absolute value adds up to 0.66 μB per formula unit, and the moments within atomic spheres, without their signs, to 0.51. The state that counts as parallel spins has a net moment of 0.56 μB per formula unit.", "The ground state's Fermi level lies about 0.4 eV below a gap of about 1.8 eV, with 4 holes between them for every 36 atoms."]}, "run_times": {"this_property": ["r²SCAN single point with electric field gradients, 2 runs (36 atoms, spin-polarised): 1.9 min (108 k-points) and 3.4 min (224 k-points) on 16 vCPUs (Intel Xeon).", "r²SCAN single point (36 atoms, 250 k-points, spin-polarised): 2.6 min on 16 vCPUs (Intel Xeon).", "Together these used 2.1 vCPU-hours."]}}